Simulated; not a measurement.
{"material": "amorphous Co₆₄B₁₅Fe₁₂Zr₉", "nominal_atomic_percent": {"B": 15.0, "Co": 64.0, "Fe": 12.0, "Zr": 9.0}, "how_its_cells_were_made": "The learned potential PET-OMat-S 1.0 cooled 4 melts of about 100 atoms (starting temperature 3300 to 3500 K) at 90 to 96 K/ps, with its pressure corrected to DFT's, to 45% of their starting temperature, and then to 300 K in a few ps. VASP, in r²SCAN at one k-point, with collinear spin from a ferromagnetic start, then relaxed each glass's atoms and volume at 0 K. So fast a quench leaves more disorder than a real glass has, and the composition may really crystallise or unmix.", "cell": "Number 4 of 4. One cell's values scatter about the glass's.", "atoms_in_the_cell": {"B": 15, "Co": 65, "Fe": 12, "Zr": 9}, "structure": {"method": "A learned potential's quench, relaxed in r²SCAN by VASP.", "cubic_cell_side_angstrom": 10.402, "positions_angstrom": {"B": [[2.05, 4.1, 3.97], [4.34, 1.25, 1.64], [8.45, 4.11, 8.76], [3.87, 7.48, 5.99], [3.37, 0.42, 5.12], [1.97, 1.61, 10.22], [1.15, 10.32, 2.34], [0.44, 2.29, 9.79], [3.6, 4.56, 0.93], [1.45, 5.51, 5.01], [6.12, 0.0, 4.08], [5.38, 3.98, 7.69], [1.07, 3.61, 2.49], [7.4, 9.12, 7.83], [5.65, 3.14, 3.86]], "Co": [[3.62, 3.11, 4.67], [5.52, 4.38, 5.53], [9.58, 3.65, 0.08], [2.7, 0.33, 1.19], [0.24, 1.7, 6.73], [2.21, 9.41, 3.94], [5.58, 4.89, 0.76], [10.26, 8.96, 3.07], [2.17, 2.76, 8.54], [3.72, 8.75, 10.34], [3.45, 7.35, 3.75], [9.03, 5.96, 8.15], [8.24, 7.78, 6.4], [1.69, 3.99, 0.26], [4.08, 4.49, 9.29], [3.79, 2.46, 0.1], [4.34, 10.2, 7.09], [0.78, 1.89, 1.42], [4.91, 6.0, 7.24], [9.23, 9.93, 7.38], [10.17, 8.3, 5.28], [10.38, 5.16, 1.71], [2.82, 1.66, 6.65], [4.62, 9.31, 4.93], [0.09, 9.74, 0.75], [4.88, 6.8, 9.5], [5.53, 9.21, 8.89], [1.9, 7.36, 5.72], [1.01, 6.96, 3.58], [6.54, 5.07, 8.88], [3.43, 8.13, 8.0], [3.42, 5.48, 5.16], [4.53, 1.11, 3.57], [0.29, 5.99, 9.71], [4.57, 4.83, 3.06], [7.33, 5.64, 6.55], [3.11, 0.3, 9.05], [9.3, 3.86, 6.59], [2.31, 5.45, 2.36], [6.36, 8.33, 0.41], [5.62, 2.67, 1.93], [8.41, 8.7, 1.48], [0.22, 7.74, 7.69], [1.47, 8.43, 9.55], [9.09, 1.27, 0.42], [7.09, 7.3, 8.6], [9.28, 8.21, 9.54], [9.36, 0.69, 2.69], [7.23, 1.71, 3.75], [8.24, 1.58, 6.28], [6.92, 4.48, 2.7], [3.63, 3.8, 6.92], [0.12, 7.39, 1.17], [5.29, 0.48, 0.04], [2.16, 8.3, 1.75], [7.13, 3.22, 7.45], [7.86, 10.07, 9.77], [0.23, 3.95, 8.41], [0.02, 4.44, 4.07], [7.02, 9.86, 5.86], [6.61, 6.88, 2.21], [4.72, 2.11, 8.39], [1.4, 3.68, 6.04], [9.53, 2.42, 4.6], [5.68, 8.18, 6.85]], "Fe": [[4.33, 6.76, 1.52], [7.68, 3.85, 4.87], [7.66, 9.1, 3.65], [0.5, 0.28, 9.05], [6.7, 0.72, 8.04], [9.39, 0.03, 4.99], [3.09, 2.97, 2.29], [7.11, 0.48, 1.69], [2.46, 6.39, 0.11], [9.07, 1.97, 8.5], [10.09, 6.0, 6.01], [8.96, 3.18, 2.36]], "Zr": [[2.18, 5.77, 7.74], [4.79, 9.25, 2.35], [1.65, 9.76, 6.62], [8.85, 6.51, 3.54], [6.91, 2.74, 10.15], [8.11, 5.89, 0.4], [5.51, 1.77, 5.88], [5.9, 6.84, 4.61], [1.47, 1.6, 4.12]]}}, "density": {"method": "The volume that VASP's r²SCAN gave after the learned potential's quench.", "known_error": "Against 31 measured amorphous metals it was 3% high on average, and its root-mean-square error in a change was 9%.", "g_per_cm3": 8.09}}